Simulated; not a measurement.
{"material": "amorphous Ga₂O₃", "defect": "holes trapped by the film itself, singly and as a closed-shell pair", "method": "These results are calculated by density functional theory, in the hybrid HSE06 unless a key names another functional. The film is modelled by 6 periodic cells, with no surface, which were chosen from 8 for a low energy and a wide gap. First the learned potential PET-MAD-S 1.6 quenched them from the melt at about 50 K/ps, with springs to keep hot anions from pairing. r²SCAN then aged each by keeping whichever of over 100 local disturbances lowered it, and r²SCAN+rVV10 relaxed it to zero stress. Plain r²SCAN then relaxed its atoms once more. Each site is one cell, with the deepest trap that was found in it at each charge. A pair can lie elsewhere than a single carrier, or switch several bonds, so U needn't be one trap's. Our plane-wave PAW DFT code relaxed each charge at fixed volume and spin, first in r²SCAN (500 eV) from distorted starts and from the neighbouring charges' structures, and then in HSE06 (450 eV) from the best of those, at the k-point (¼, ¼, ¼), with Γ too for the band edges. Spin–orbit coupling and zero-point motion are left out. Charged cells have Kumagai and Oba's correction, and vertical levels that of Gake et al., both in our own code, with the film's dielectric constants from perturbation theory in r²SCAN, at Γ in one to three of its cells.", "known_error": "In our tests, mostly on vacancies, H and main-group guests in oxides and nitrides, a site's thermodynamic level in HSE06 moved by 0.05 eV in VASP at the same structures (root mean square), by 0.2 in a cell four times as large, and by 0.2 with 60% more starts, which moved a mean of six sites by 0.1. Most hardly moved, and a few by 1 eV or more. Those starts moved HSE06's vertical levels by 0.4 eV, and formation energies in both HSE06 and r²SCAN by 0.2, apart from two sites in Si₃N₄. Where we compared them, HSE06's gaps of such cells lay from about 1.5 eV under measured ones (SiO₂ and AlN) to about 1 over (Nb₂O₅), so whether a level near an edge is in a real film's gap isn't settled.", "check_against_measurements": "In HSE06, eleven vertical levels in amorphous oxides were 0.9 eV from measured absorption, photoemission and detrapping energies (root mean square), which misses our bar of 0.6, though an absorption also has the attraction that these leave out. The error in a change was 1.2 eV, against 2.1 for predicting none. HSE06's thermodynamic levels in two silicate glasses failed against redox potentials in melts: under 80% of pairs were in order, and changes were worse than predicting none. A melt compensates each charge and these cells don't, and the errors follow the defect's charge, by about 1 eV for each unit.", "definitions": "A level is the Fermi level at which two relaxed charges are equal in energy, whatever barrier lies between them. A vertical level keeps the atoms of its first charge, and has no attraction between electron and hole. Each method's edges are its own highest filled and lowest empty levels of the same cell with nothing added. They can be tail states, and they and the film's own traps can lie on the miscoordinated atoms that a fast quench leaves. U is the level at which a charge gains an electron less that at which it loses one. A carrier counts as spread if under about half of it lies in a sphere of 15 atoms' volume. So small a cell can't hold a shallow, hydrogen-like state. A state with no unpaired electron is spin-restricted. Each method has its own state of each charge, which is the lowest that it found, except that one with a spread carrier has to be 0.7 eV lower to count. Charges that weren't tried can be lower, as the film itself can trap further carriers. A bond is any contact within 0.45 Å of the covalent radii's sum that no third atom bridges at over 80°.", "charges_tried": ["+2", "+1", "0"], "sites": 6, "levels": [{"charges": "+2/+1", "above_valence_edge_in_hse06_ev": {"mean": 1.37, "standard_deviation": 0.31, "sites": 6}, "below_conduction_edge_in_hse06_ev": {"mean": 2.38, "standard_deviation": 0.36, "sites": 6}, "above_valence_edge_by_site_in_hse06_ev": [1.04, 1.47, 1.26, 1.77, 1.67, 1.03], "above_valence_edge_in_r2scan_ev": {"mean": 0.23, "standard_deviation": 0.29, "sites": 6}}, {"charges": "+1/0", "above_valence_edge_in_hse06_ev": {"mean": 0.84, "standard_deviation": 0.19, "sites": 6}, "below_conduction_edge_in_hse06_ev": {"mean": 2.91, "standard_deviation": 0.14, "sites": 6}, "above_valence_edge_by_site_in_hse06_ev": [1.2, 0.73, 0.72, 0.79, 0.87, 0.73], "above_valence_edge_in_r2scan_ev": {"mean": 0.11, "standard_deviation": 0.16, "sites": 6}}, {"charges": "+2/0", "above_valence_edge_in_hse06_ev": {"mean": 1.11, "standard_deviation": 0.16, "sites": 6}, "below_conduction_edge_in_hse06_ev": {"mean": 2.64, "standard_deviation": 0.17, "sites": 6}, "above_valence_edge_by_site_in_hse06_ev": [1.12, 1.1, 0.99, 1.28, 1.27, 0.88], "above_valence_edge_in_r2scan_ev": {"mean": 0.17, "standard_deviation": 0.16, "sites": 6}}], "vertical_levels": [{"from_charge": "+1", "to_charge": "0", "above_valence_edge_in_hse06_ev": {"mean": 2.62, "standard_deviation": 0.26, "sites": 6}, "below_conduction_edge_in_hse06_ev": {"mean": 1.13, "standard_deviation": 0.24, "sites": 6}, "above_valence_edge_by_site_in_hse06_ev": [2.98, 2.29, 2.37, 2.67, 2.79, 2.61]}], "u_by_charge_in_hse06_ev": {"+1": {"mean": -0.53, "standard_deviation": 0.41, "sites": 6}}, "states_in_hse06": [{"charge": "+2", "sites_by_where_its_carriers_lie": {"bound": 6}, "sites_where_it_is_the_lowest_of_the_charges_tried_somewhere_in_the_gap": 6, "sites_by_unpaired_electrons": {"0": 6}, "sites_with_a_new_bond_between_anions": {"O–O": 6}}, {"charge": "+1", "sites_by_where_its_carriers_lie": {"bound": 6}, "sites_where_it_is_the_lowest_of_the_charges_tried_somewhere_in_the_gap": 1, "sites_by_unpaired_electrons": {"1": 6}, "sites_by_element_with_most_spin": {"O": 6}}, {"charge": "0", "sites_where_it_is_the_lowest_of_the_charges_tried_somewhere_in_the_gap": 6, "sites_by_unpaired_electrons": {"0": 6}}], "film": {"cells": 6, "atoms_in_a_cell": {"Ga": 42, "O": 63}, "atoms_of_all_its_cells_by_number_of_bonds_in_r2scan": {"Ga": {"4": 111, "5": 120, "6": 21}, "O": {"2": 10, "3": 322, "4": 46}}, "density_in_r2scan_rvv10_g_per_cm3": 5.35, "static_dielectric_constant_in_r2scan": 11.3, "electronic_dielectric_constant_in_r2scan": 3.55, "gap_in_hse06_ev": 3.75, "gap_in_r2scan_ev": 2.55}, "run_times": ["a batch of r²SCAN relaxations in our DFT code, 62 runs (105 atoms): 14 to 587 s each on 16 vCPUs (AMD EPYC).", "a batch of r²SCAN single points in our DFT code, 6 runs (105 atoms): 9 to 13 s each on 16 vCPUs (AMD EPYC).", "a batch of HSE06 relaxations in our DFT code, 36 runs (105 atoms): 86 to 3,096 s each on 16 vCPUs (AMD EPYC).", "a batch of HSE06 single points in our DFT code, 12 runs (105 atoms): 29 to 118 s each on 16 vCPUs (AMD EPYC)."]}